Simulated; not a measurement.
{"fragment": "Al(acac)", "formula": "AlC5H7O2", "abbreviations": {"acac": "acetylacetonate, C5H7O2"}, "face": "RuAl(100)", "about": "Part of a network of reactions for the thermal atomic layer deposition of RuAl on itself. The slab was cut from the crystal at rev-vdW-DF2's lattice (a = 2.993 Å), and is 8.8 Å thick, with its lowest 57% of atoms held and Al outermost. In rev-vdW-DF2 it had the lowest surface energy of 8 endings of 5 low-index faces that aren't polar, each in its smallest cell, at chemical potentials midway between those of the film's equilibria with its two neighbouring solids. In rev-vdW-DF2's tests of this slab with Cl, CO and an adatom, a finer k-mesh than the energies' moved an energy of adsorption by up to 0.02 eV (0.9%), a wider cell (where the site was the same) by 0.02 eV (0.9%), and more held layers by 0.02 eV (1.2%), where the percentages are of those energies' mean size.", "method": "Plane-wave PAW DFT. rev-vdW-DF2 made the structures and vibrations, from starts that learned potentials proposed, and r²SCAN+rVV10, optB88-vdW and RPBE are single points on those structures. optB88-vdW is close kin to rev-vdW-DF2, so their agreement shows little, and RPBE has no dispersion, so it binds large fragments too weakly. A star marks what is adsorbed. Each fragment is alone in its cell on a clean face, where a film that grows is crowded and rough. Energies are electronic, with no zero-point energy unless they say so. The slab is Al48Ru36, with its lowest 48 atoms held, in a cell of 1.07 nm² by 27.5 Å, with a dipole correction. Its k-mesh is 2×2 shifted for structures and 3×3 for energies, which are extrapolated from a Gaussian smearing of 0.2 eV. Each energy had a search for lower electronic states. rev-vdW-DF2's also tested for a magnet, and the other methods have spin only where it found one. Free molecules and solids were relaxed in rev-vdW-DF2 too, in cells and meshes of their own, and each method has one cutoff for them and the slab. Atoms count as bonded within 1.22 times the sum of their covalent radii plus 0.1 Å, and hollows of different stacking aren't told apart. Wavenumbers are with the slab held still, so by the reduced mass the stretch of a bond to one of its atoms is too low, by up to about half where that atom is much the lighter.", "search": "The learned potential PET-MAD relaxed 112 starts, which were made by docking it at random sites. It then tried 96 changes to the lowest. Another learned potential relaxed 144 more starts. DFT relaxed 5 of the proposed structures.", "known_errors": ["Against 9 binding energies of H, O and small molecules on Ru, Rh and Ir, derived from measurements, the mean absolute error was 0.33 eV (29% of the mean size) in rev-vdW-DF2, 0.49 (43%) in r²SCAN+rVV10, 0.33 (29%) in optB88-vdW and 0.29 (25%) in RPBE. In rev-vdW-DF2, all of them were too strong. RPBE's error is mostly that of NH₃ and two alkanes, which it binds too weakly or not at all. In rev-vdW-DF2, 7 differences between them of over 0.2 eV (0.61 on average) were 25% off, and 100% had the right sign. So rev-vdW-DF2 missed our pass mark (0.2 eV and 25%, with differences under 50% off and 85% right in sign). Trends between faces are barely tested. No measured case had a halogen, a precursor or a large ligand, or was on Mo or a compound.", "In all 26 whole reactions that were checked against tabulated enthalpies (of metal halides, carbonyls and RuO₄), all four methods put the way from the gaseous precursor to the film too far uphill, by a mean 1.6 to 1.9 eV a molecule (47% to 57% of the mean size). Their spread doesn't show this error, and how it's shared among the steps is unknown.", "A random 75 early fragments were searched again, about three times as hard and from another seed. In rev-vdW-DF2 that found a state over 0.1 eV lower (3% of a mean formation energy) in 6 of them, by at most 0.8 eV. The larger ones among them had had about 50 to 65 starts on PET-MAD, where later ones have 112."], "first_starts_that_became_something_else_on_PET-MAD": {"AlO(CH3CCHC(CH3)O)*": 1, "Al(cyclo[C(CH3)(O)C(CH3)(O)CH])*": 1, "Al(CH3C(O)CC(CH3)O)* + H*": 1}, "formation_energy_eV": {"reaction": "Al(solid) + 5 CH4(g) + 2 H2O(g) → Al(acac)* + 8.5 H2(g)", "rev-vdW-DF2": 2.6, "r²SCAN+rVV10": 3.57, "optB88-vdW": 2.17, "RPBE": 4.91, "range": "2.74 eV, 83% of their mean size (1.40 eV without RPBE)", "signs": "agree"}, "in_rev-vdW-DF2": {"bonded": "Al to 2 Al; O to 1 Al (×2); C to 1 Al", "bonds_to_the_slab_Å": {"Al1–Al(s)": [2.89, 3.08], "O7–Al(s)": [1.89], "C10–Al(s)": [2.17], "O15–Al(s)": [1.86]}, "own_bonds_Å": {"C2–C6": 1.5, "Al1–O7": 1.97, "C6–O7": 1.4, "C6–C8": 1.37, "C8–C10": 1.47, "C10–C11": 1.52, "Al1–O15": 1.91, "C10–O15": 1.49}, "bader_charge_e": -1.73, "bader_charges_e": {"Al1": 0.91, "C2": 0.04, "C6": 0.35, "O7": -1.46, "C8": -0.08, "C10": -0.08, "C11": 0.04, "O15": -1.45}, "work_function_eV": {"clean": 3.36, "with_it": 3.65}, "largest_move_of_a_slab_atom_Å": 0.24, "poses_and_their_eV_above_it_on_the_structures_mesh": [["Al to 2 Al; O to 1 Al (×2); C to 1 Al", 0.0], ["Al to 2 Al; C to 1 Al; O to 1 Al (×2)", 0.0], ["Al to 3 Al; C to 1 Al; O to 1 Al (×2)", 0.25], ["Al to 4 Al and 1 Ru; O to 1 Al; C to 1 Al", 0.56]], "structure_Å": "Al1 0.00 0.00 2.40; C2 -3.89 -0.75 3.23; H3 -4.54 -0.16 2.56; H4 -4.46 -1.61 3.60; H5 -3.63 -0.10 4.08; C6 -2.64 -1.18 2.53; O7 -1.92 -0.11 1.98; C8 -2.11 -2.44 2.62; H9 -2.72 -3.18 3.14; C10 -0.82 -2.94 2.12; C11 -0.14 -3.90 3.09; H12 -0.81 -4.74 3.34; H13 0.14 -3.39 4.04; H14 0.78 -4.31 2.65; O15 0.14 -1.83 1.87; Al(s) -2.06 0.10 0.11; Al(s) 0.46 -1.62 0.05; Al(s) -1.18 -3.89 0.20"}, "run_times": ["a search for a fragment's poses with the learned potential PET-MAD (99 atoms): 865 s on 16 vCPUs (AMD EPYC).", "relaxations with a learned potential, and not DFT (99 atoms): 19 s on one shared H100.", "rev-vdW-DF2 relaxation of a slab, 6 runs (84 to 99 atoms): 28 to 299 s each on 16 vCPUs (AMD EPYC).", "rev-vdW-DF2 single point on a slab, with a search for lower electronic states, 3 runs (84 to 99 atoms): 16 to 368 s each on 16 vCPUs (AMD EPYC).", "r²SCAN+rVV10 single point on a slab, with a search for lower electronic states, 2 runs (84 to 99 atoms): 105 to 175 s each on 16 vCPUs (AMD EPYC).", "optB88-vdW single point on a slab, with a search for lower electronic states, 2 runs (84 to 99 atoms): 30 to 49 s each on 16 vCPUs (AMD EPYC).", "RPBE single point on a slab, with a search for lower electronic states, 2 runs (84 to 99 atoms): 25 to 48 s each on 16 vCPUs (AMD EPYC).", "rev-vdW-DF2 force constants of an adsorbate by finite differences in the DFT code, 3 runs (99 atoms): 536 to 696 s each on 16 vCPUs (AMD EPYC)."]}